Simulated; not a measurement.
{"formula": "Gd3Ga5O12", "space_group": "Ia-3d", "property": "the gap and the moments in a hybrid functional", "method": {"name": "a hybrid functional, starting from the crystal as relaxed in r²SCAN", "program": "dft", "settings": {"hybrid": "B3LYP"}, "run_in": "B3LYP", "as_run": ["The DFT code calculated the crystal as relaxed in r²SCAN, with no atom moved and in its magnetic order, in B3LYP, which has 20% exact exchange at every range, with parameters fitted to molecules."], "in_general": "Bands and any moments are made self-consistent in the hybrid from the ground state's magnetic order, with atoms held and without spin–orbit coupling. The less a crystal screens, the more exact exchange it needs. In our tests against 125 nonmagnetic solids' measured gaps, HSE06 was mostly nearer where PBE0 gave under 5 eV, which averaged 0.5 too wide. PBE0 was nearer above. Beyond 6.5 eV both fell short. The DFT code gives the levels and the moments, and our own scripts find the band edges among them."}, "notes": ["The DFT code calculated the crystal as relaxed in r²SCAN, with no atom moved and in its magnetic order, in B3LYP, which has 20% exact exchange at every range, with parameters fitted to molecules."], "structure": {"cell": {"a": 12.376}, "sites": [["Gd", "24c", 0.125, 0, 0.25], ["Ga", "16a", 0, 0, 0], ["Ga", "24d", 0.375, 0, 0.25], ["O", "96h", 0.0287, 0.0539, 0.6493]], "relaxed_in": "r²SCAN", "starting_structure": "a measured one from the Crystallography Open Database"}, "values": {"band_gap_by_B3LYP_in_eV": 5.51}, "notes_on_the_results": {"notes": ["Band gap (B3LYP): 5.51 eV, direct, at Γ. r²SCAN's own gap is 4.05 eV, and direct.", "Moments in B3LYP: Gd 6.88 (6.88 before) μB, with a net moment of 0.00 μB per formula unit."]}, "run_times": {"this_calculation": ["B3LYP single point with band energies (80 atoms, 2×2×2 k-mesh, bands at 1 k-point, spin-polarised): 31 min on 32 vCPUs (Intel Xeon)."]}}